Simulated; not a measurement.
{"formula": "PdZrF6", "space_group": "Fm-3m", "property": "effective masses", "method": {"name": "r²SCAN without spin–orbit coupling or phonons, as the bare bands' conductivity masses, averaged over each edge's carriers at 300 K", "program": "The DFT code and BoltzTraP2 26.3.1"}, "notes": ["The distance to the next band is the least at one k-point, among the states within 0.1 eV of the edge.", "The masses are averaged over magnetic domains.", "The moments are held in their order, which a real crystal may have lost at 300 K. Another order, even of nearly the same energy, can halve or double a heavy mass.", "The remaining notes are on the crystal's structure and ground state.", "r²SCAN can choose the wrong magnetic order, or give one to a crystal that really has none."], "caution": "Some of these results are doubtful; see the notes after them.", "structure": {"cell": {"a": 8.348}, "sites": [["Pd", "4a", 0, 0, 0], ["Zr", "4b", 0.5, 0.5, 0.5], ["F", "24e", 0.2591, 0, 0]], "relaxed_in": "r²SCAN", "starting_structure": "a calculated one from the Alexandria database"}, "values": {"electron_mass_mₑ": 32, "electron_density_of_states_mass_mₑ": 30, "effective_density_of_conduction_states_at_300_K_per_cm3": 4.2e+21, "distance_to_the_next_conduction_band_of_its_spin_eV": 0.0, "hole_mass_mₑ": 15, "hole_density_of_states_mass_mₑ": 18, "effective_density_of_valence_states_at_300_K_per_cm3": 2e+21, "distance_to_the_next_valence_band_of_its_spin_eV": 0.01}, "ground_state": {"method": "r²SCAN", "program": "dft", "energy_above_hull_meV_per_atom": 46, "magnetic_order": "antiferromagnetic"}, "notes_on_the_results": {"notes": ["Two bands of one spin meet at the conduction bottom, to within 5 meV.", "The gap of these bands, 2.68 eV, is well under HSE06's, 4.53, so their edges may be other states than the real ones, or have other shapes.", "The magnetic cell is twice as large as the crystal's primitive cell. That folds the bands, so the next band can be the same one, brought from another wavevector.", "The remaining notes are on the crystal's structure and ground state.", "Another structure of this formula, one from the Materials Project in space group R-3, lies 6 meV per atom below the crystal.", "Without a U, the gap in r²SCAN of a compound with moments on an open d shell can be several times too narrow."], "on_the_method": {"known_error": "We have no test on magnets or on bands as narrow as its electrons' and holes', whose masses depend strongly on the functional, and whose real carriers often hop as small polarons."}}, "run_times": {"this_property": ["r²SCAN single point with band energies, 5 runs (16 atoms, 256 k-points, spin-polarised): from 13 s (bands at 1 k-point) to 37 s (bands at 320 k-points) on 16 vCPUs (AMD EPYC), summing to 2.0 min.", "BoltzTraP2, band interpolation and Boltzmann transport (16 atoms, 14 bands, 130 irreducible k-points): 6 s on 4 vCPUs (Intel Xeon).", "Together these used 33 vCPU-minutes."]}}